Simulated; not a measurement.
{"formula": "Rb2WBr6", "space_group": "C2/m", "property": "phonon spectrum", "method": {"name": "harmonic phonons by finite displacements in r²SCAN+U+rVV10", "program": "The DFT code for the forces and phonopy 4.13 for the interpolation, with our own scripts for the force constants and sums", "known_error": "In our tests of r²SCAN on magnetic insulators, mostly with a U, the highest optical frequency at Γ, without any longitudinal shift, was typically 1% from the measured one and at worst 35% (17 crystals), and the entropy, which lacks the spins' part, up to 22% too low (4)."}, "notes": ["The force constants are from frozen waves at 6 distinct wavevectors, on a superlattice that is at least 14 Å across.", "The LO–TO splitting is from Born charges and ε∞ found by perturbation theory with PBEsol+U, on the crystal as relaxed in PBEsol+U, with a U of 6.2 eV on W, so the longitudinal modes and the highest frequency are less sure than the rest.", "The optical frequencies at Γ are without the shift of the longitudinal modes.", "The sums over the modes are given whether or not the crystal survives to each temperature, and leave out anharmonicity, thermal expansion and the spins' part.", "An instability between the calculated wavevectors could be missed, as could a weak one to a uniform strain.", "The Debye temperature is that of a Debye spectrum with the same mean frequency, and can lie far from the usual one, which rests on the sound waves.", "The dispersion's lines are in the reciprocal axes of the conventional cell, and run from Γ up to the wave that doubles the primitive cell. A point with * is interpolated, which is least sure for the lowest branches, and can make a real mode imaginary. At ζ = 0 the longitudinal modes have their shift for that direction.", "Wavevectors q are in the reciprocal axes of the conventional cell.", "The values leave out spin–orbit coupling.", "The remaining notes are on the crystal's structure and ground state.", "The magnetic orders were compared without spin–orbit coupling, which is strong on W, and can change which is lowest.", "r²SCAN+U+rVV10 can choose the wrong magnetic order, or give one to a crystal that really has none.", "With a U, an order of the d orbitals can distort a crystal far more than it really does."], "caution": "Some of these results are doubtful; see the notes after them.", "structure": {"cell": {"a": 12.842, "b": 7.371, "c": 7.375, "beta": 124.73}, "sites": [["Rb", "4i", 0.2499, 0, 0.7493], ["W", "2a", 0, 0, 0], ["Br", "4i", 0.2426, 0, 0.2425], ["Br", "8j", 0.0002, 0.2444, 0.7558]], "relaxed_in": "r²SCAN+U+rVV10 (U = 3 eV on W)", "starting_structure": "a measured one from the Crystallography Open Database"}, "values": {"has_imaginary_modes": false, "highest_frequency_cm-1": 235, "optical_frequencies_at_gamma_cm-1": [15, 20, 21, 52, 53, 54, 56, 56, 56, 70, 72, 82, 108, 109, 110, 112, 113, 114, 157, 160, 212, 214, 216, 216], "highest_longitudinal_frequency_at_gamma_cm-1": 232, "frequencies_at_zone_boundary_cm-1": {"q = (1, 0, 0)": [17, 36, 36, 42, 43, 51, 51, 56, 57, 59, 62, 62, 74, 77, 85, 98, 99, 106, 109, 110, 112, 151, 182, 208, 211, 215, 215], "q = (1/2, 1/2, 1/2)": [22, 36, 37, 43, 45, 51, 52, 57, 58, 59, 61, 61, 74, 75, 85, 98, 101, 106, 109, 109, 111, 127, 184, 207, 212, 214, 216], "q = (0, 0, 1/2)": [22, 24, 32, 32, 40, 52, 55, 55, 55, 56, 56, 65, 74, 77, 77, 103, 104, 107, 109, 110, 115, 157, 167, 206, 207, 209, 233], "q = (1/2, 1/2, 0)": [23, 25, 34, 34, 40, 52, 55, 55, 56, 56, 56, 65, 65, 79, 88, 103, 104, 104, 107, 108, 117, 158, 168, 203, 207, 209, 235], "q = (1, 0, 1/2)": [24, 25, 34, 34, 40, 53, 55, 55, 56, 56, 57, 63, 66, 81, 88, 103, 105, 105, 106, 107, 116, 158, 167, 204, 206, 209, 235]}, "dispersion_cm-1": {"(ζ, 0, 0)": {"ζ = 0": [0, 0, 0, 15, 20, 21, 52, 53, 54, 56, 56, 68, 70, 74, 82, 108, 109, 110, 112, 113, 117, 157, 160, 214, 214, 216, 229], "ζ = 1/2*": [16, 23, 23, 33, 36, 38, 52, 53, 54, 57, 58, 64, 72, 75, 83, 104, 105, 109, 112, 112, 113, 156, 170, 210, 214, 215, 222], "ζ = 1": [17, 36, 36, 42, 43, 51, 51, 56, 57, 59, 62, 62, 74, 77, 85, 98, 99, 106, 109, 110, 112, 151, 182, 208, 211, 215, 215]}, "(0, ζ, 0)": {"ζ = 0": [0, 0, 0, 15, 20, 21, 52, 53, 54, 56, 56, 67, 71, 73, 82, 108, 109, 110, 112, 114, 116, 157, 160, 212, 214, 216, 232], "ζ = 1/2*": [21, 33, 37, 37, 39, 44, 52, 54, 54, 57, 59, 64, 71, 76, 87, 103, 104, 105, 107, 112, 114, 155, 168, 204, 208, 213, 230], "ζ = 1": [17, 36, 36, 42, 43, 51, 51, 56, 57, 59, 62, 62, 74, 77, 85, 98, 99, 106, 109, 110, 112, 151, 182, 208, 211, 215, 215]}, "(0, 0, ζ)": {"ζ = 0": [0, 0, 0, 15, 20, 21, 52, 53, 54, 56, 56, 69, 70, 72, 82, 108, 109, 112, 113, 114, 115, 157, 160, 214, 215, 216, 227], "ζ = 1/4*": [13, 14, 27, 30, 31, 36, 52, 53, 53, 57, 57, 67, 72, 74, 80, 106, 107, 110, 111, 112, 115, 157, 163, 211, 212, 212, 230], "ζ = 1/2": [22, 24, 32, 32, 40, 52, 55, 55, 55, 56, 56, 65, 74, 77, 77, 103, 104, 107, 109, 110, 115, 157, 167, 206, 207, 209, 233]}}, "density_of_states": {"bin_width_cm-1": 20, "percent_of_modes": [2, 14, 25, 12, 4, 22, 0, 3, 4, 0, 11, 3]}, "mean_frequency_cm-1": 96, "mean_frequency_by_element_cm-1": {"Rb": 55, "W": 130, "Br": 105}, "debye_temperature_of_the_mean_frequency_K": 185, "widest_gap_cm-1": 19, "branch_groups": [{"branches": 15, "range_cm-1": [0, 88], "kinetic_energy_percent": {"Br": 54, "Rb": 39}}, {"branches": 6, "range_cm-1": [98, 117], "kinetic_energy_percent": {"Br": 87, "W": 11}}, {"branches": 2, "range_cm-1": [127, 184], "kinetic_energy_percent": {"Br": 98}}, {"branches": 4, "range_cm-1": [203, 235], "kinetic_energy_percent": {"Br": 69, "W": 31}}], "zero_point_energy_meV_per_atom": 17.9, "vibrational_free_energy_meV_per_atom": {"50 K": 16, "100 K": 6, "200 K": -28, "298 K": -74, "600 K": -258, "1000 K": -563}, "vibrational_entropy_J_per_K_mol_atoms": {"50 K": 11.8, "100 K": 24.3, "200 K": 39.8, "298 K": 49.4, "600 K": 66.6, "1000 K": 79.3}, "isochoric_heat_capacity_J_per_K_mol_atoms": {"50 K": 14.8, "100 K": 20.7, "200 K": 23.7, "298 K": 24.3, "600 K": 24.8, "1000 K": 24.9}, "isochoric_specific_heat_at_298_K_J_per_g_K": 0.263, "mean_on_site_force_constant_N_per_m": {"Rb": 16, "W": 249, "Br": 68}, "rms_displacement_along_one_axis_at_298_K_Å": {"Rb": 0.198, "W": 0.137, "Br": 0.182}, "rms_displacement_along_one_axis_at_0_K_Å": {"Rb": 0.062, "W": 0.037, "Br": 0.056}, "rms_displacement_by_axis_at_298_K_Å": {"Rb": {"a": 0.2, "b": 0.195, "c": 0.196}, "W": {"a": 0.138, "b": 0.135, "c": 0.137}, "Br": {"a": 0.183, "b": 0.181, "c": 0.182}}}, "ground_state": {"method": "r²SCAN+U+rVV10", "program": "dft", "energy_above_hull_meV_per_atom": 0, "magnetic_order": "antiferromagnetic"}, "notes_on_the_results": {"notes": ["The zone's boundary is listed only where a wave doubles the cell. The softest mode there has 100% of its kinetic energy on Br. Br moves furthest.", "The forces are those of its calculated antiferromagnetic order at 0 K.", "Its d or f orbitals are ordered, and how its modes split depends on which of their states the search found.", "The remaining notes are on the crystal's structure and ground state.", "The crystal's structure is within 0.1 Å of space group Fm-3m.", "The crystal's relaxation began in space group Fm-3m with 9 atoms in the primitive cell, and didn't keep that symmetry.", "The gap in r²SCAN+U+rVV10 may be too narrow, but a U on Mo or W can also open a gap in a crystal that is really a metal."]}, "run_times": {"this_property": ["r²SCAN+U+rVV10 single point, 76 runs (spin-polarised): from 20 s (18 atoms, 64 k-points) to 1.7 min (36 atoms, 32 k-points) on 16 vCPUs (AMD EPYC), summing to 86 min.", "PBEsol+U single point, 4 runs (18 atoms, spin-polarised): from 10 s (8 k-points, light settings) to 25 s (18 k-points) on 4 vCPUs (AMD EPYC), summing to 63 s.", "PBEsol+U search for the lowest filling of the orbitals, 2 runs (18 atoms, 4 k-points, spin-polarised, light settings): 19 to 66 s each on 4 vCPUs (AMD EPYC).", "PBEsol+U relaxation, 2 runs (18 atoms, spin-polarised): 17 s (72 k-points, 2 steps) and 20 s (18 k-points, 9 steps) on 16 vCPUs (AMD EPYC).", "PBEsol+U single point with band energies, 2 runs (18 atoms, 72 k-points, spin-polarised): 13 s (bands at 20 k-points) and 27 s (bands at 53 k-points) on 16 vCPUs (AMD EPYC).", "PBEsol+U DFPT permittivity and Born charges with their ground state (18 atoms, 36 k-points, further k-points of its own for the field's response, spin-polarised): 2.2 min on 16 vCPUs (AMD EPYC).", "phonopy, phonon spectrum and thermal properties from given force constants (9 atoms): 2 s on 4 vCPUs (AMD EPYC).", "phonopy, phonon density of states from given force constants (9 atoms): 2 s on 4 vCPUs (AMD EPYC).", "phonopy, phonon dispersion from given force constants (9 atoms): 1 s on 4 vCPUs (AMD EPYC).", "Together these used 24 vCPU-hours."]}}